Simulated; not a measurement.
{"material": "Pm-3n Nb₃Pt(111) on P6₃mc Ru₇B₃(0001)", "family": "joints between two conductors", "design": {"substrate": "Ru7B3", "film": "Nb3Pt", "fit": 1}, "method": "One abrupt interface between two stoichiometric slabs in vacuum, at 0 K, with the film strained to the substrate. Indices are on the axes of each space group's standard setting. Each crystal was relaxed beforehand in r²SCAN+rVV10 in VASP. The learned potential PET-MAD ranked its faces and endings, and with D3 chose the arrangement, and but for magnetic metals and some other magnets set the film's thinning and inner displacements and each slab's far face, which DFT holds as they are. r²SCAN+rVV10 in our DFT code (PAW, 480 eV, dipole correction) relaxed up to 6 Å on each side of the interface, and the same atoms of each slab alone, for up to three pairs of endings. The values are those of the pair with the highest work of separation less the cost of its two cuts, which is the potential's less what the bare slabs gain in DFT.", "check_against_measurements": {"summary": "The works were compared with published values for 30 pairs. The 6 pairs of solid elements, whose values rest on estimated surface energies, were 0.27 J/m² off (root mean square), but the 24 of a metal on a carbide, nitride or boride, mostly measured as liquid drops and then raised by 28% (the median by which the solid metals' calculated surface energies exceed their liquids' measured surface tensions), were 1.3 J/m² too high on average, and their differences hardly beat predicting none (1.15 against 1.26 J/m²). The work functions of 41 faces, nearly all of elements, were 0.31 eV off, and 0.11 eV too low on average. Works between other compounds, and the distance, are unchecked. About a fifth of the library was added after this comparison: most of its magnets, ordered alloys and semimetals, every crystal of over 24 atoms, and those with Pr, Nd or a noble gas.", "properties": {"work of separation": {"bar": "missed, with an error in a change of 1.18 J/m², against a bar of 0.45 and 1.44 for predicting no change", "least_change_taken_as_resolved": "1.45 J/m²"}, "contact potential": {"bar": "missed, with an error in a change of 0.41 eV, against a bar of 0.30 and 0.82 for predicting no change", "least_change_taken_as_resolved": "0.45 eV"}}}, "warnings": ["Nothing tests how far the two crystals would react in time, or whether this interface could be grown. Other faces, endings or oxygen contents can give very different values."], "substrate": {"formula": "Ru7B3", "space_group": "P6_3mc", "lattice_lengths_A": [7.454, 7.454, 4.7], "face": "(0001)", "cells_in_the_ending": 1, "outer_planes_before_relaxing": "Ru₄, Ru₃ at 0.8 Å, B₃ at 1.2 Å, Ru₄ at 2.4 Å", "on_the_relaxed_bare_face": "each element's outermost atom lies at a depth of 0.0 Å for Ru and 1.0 Å for B", "bare_work_function_eV": 4.7}, "film": {"formula": "Nb3Pt", "space_group": "Pm-3n", "lattice_lengths_A": [5.159, 5.159, 5.159], "face": "(111)", "cells_in_the_ending": 1, "outer_planes_before_relaxing": "Nb₃, Pt at 0.7 Å, Nb₃ at 1.5 Å, Pt at 2.2 Å", "on_the_relaxed_bare_face": "each element's outermost atom lies at a depth of 0.0 Å for Nb and 0.5 Å for Pt", "note": "The lattice lengths are the unstrained crystal's, and the bare levels the strained film's.", "bare_work_function_eV": 3.92}, "fit": "1 cell of Nb₃Pt(111) on 1 of Ru₇B₃(0001), with [01-1] along [11-20], in 48.1 Å² and 82 atoms; the film is strained by +2.2% and +2.2% in the plane and −2.7% along its normal", "values": {"work_of_separation_J_per_m2": 6.09, "shortest_distance_across_A": 2.5, "contact_potential_eV": -0.79}, "standard_errors": {}, "definitions": {"work_of_separation_J_per_m2": "The energy to part the interface into two relaxed slabs, with the film still strained.", "shortest_distance_across_A": "The shortest distance between an atom of the substrate and one of the film.", "contact_potential_eV": "The film's work function less the substrate's, on the bare faces that join."}, "search": ["the learned potential PET-MAD, with D3's dispersion, relaxed 64 placings of 4 pairs of endings, and has a work of separation of 6.40 J/m² for this one", "Ru₇B₃ ends, before relaxing and in one cell of its face, in Ru₄, Ru₃ at 0.8 Å, B₃ at 1.2 Å, Ru₄ at 2.4 Å", "Nb₃Pt ends, before relaxing and in one cell of its face, in Nb₃, Pt at 0.7 Å, Nb₃ at 1.5 Å, Pt at 2.2 Å"], "other_endings": ["in the same DFT with Ru₇B₃ ending in Ru₃, B₃ at 0.4 Å, Ru₄ at 1.5 Å, Ru₃ at 2.3 Å, which ranks 0.64 J/m² behind: contact potential −1.22 eV and work of separation 5.71 J/m², with a bare work function of 5.14 eV for Ru₇B₃ and Nb–B nearest across (its joined cell's furthest atom, of Nb, moved 0.68 Å)", "in the same DFT with Nb₃Pt ending in Pt, Nb₃ at 0.7 Å, Pt at 1.5 Å, Nb₃ at 2.2 Å, which ranks 1.08 J/m² behind: contact potential −0.69 eV and work of separation 5.02 J/m², with a bare work function of 4.01 eV for Nb₃Pt and Nb–Ru nearest across (its joined cell's furthest atom, of Ru, moved 0.77 Å)"], "bonding": "shortest distance across 2.50 Å (Nb–Ru, the film's atom first); contacts within 1.17 times their covalent radii and 0.7 Å of both atoms' shortest: Nb–Ru 37.4 per nm² at 2.50–3.02 Å, Nb–B 6.2 per nm² at 2.58–2.59 Å, Pt–Ru 6.2 per nm² at 2.70 Å", "structure": {"cell_A": [[7.454, 0.0, 0.0], [-3.727, 6.455, 0.0], [0.0, 0.0, 35.84]], "symbols": "B B B Ru Ru Ru Ru Ru Ru Ru B B B Ru Ru Ru Ru Ru Ru Ru B B B Ru Ru Ru Ru Ru Ru Ru B B B Ru Ru Ru Ru Ru Ru Ru B B B Ru Ru Ru Ru Ru Ru Ru Pt Nb Nb Nb Pt Nb Nb Nb Pt Nb Nb Nb Pt Nb Nb Nb Pt Nb Nb Nb Pt Nb Nb Nb Pt Nb Nb Nb Pt Nb Nb Nb", "substrate_atoms": 50, "positions_from_the_learned_potential_A": [[5.41, 1.18, 6.92], [2.05, 1.18, 6.92], [3.73, 4.09, 6.92], [0.0, 1.61, 7.14], [-2.33, 5.65, 7.14], [2.34, 5.65, 7.14], [0.0, 4.3, 7.84], [2.27, 2.99, 7.77], [5.18, 2.99, 7.77], [3.73, 0.47, 7.77], [0.0, 2.46, 9.01], [-1.59, 5.22, 9.01], [1.59, 5.22, 9.01], [6.05, 0.81, 9.3], [1.4, 0.81, 9.3], [3.73, 4.84, 9.3], [3.72, 2.15, 10.1], [-0.0, 5.93, 10.2], [1.41, 3.49, 10.2], [-1.41, 3.49, 10.2], [5.33, 1.22, 11.27], [2.12, 1.22, 11.27], [3.73, 4.0, 11.27], [-0.0, 1.57, 11.7], [-2.37, 5.67, 11.7], [2.37, 5.67, 11.7], [-0.0, 4.31, 12.47], [2.33, 2.95, 12.55], [5.12, 2.96, 12.55], [3.74, 0.54, 12.55], [0.07, 2.46, 13.62], [-1.64, 5.17, 13.62], [1.57, 5.29, 13.62], [6.1, 0.85, 14.0], [1.42, 0.75, 14.0], [3.67, 4.86, 14.0], [3.73, 2.15, 14.86], [-0.03, 5.89, 14.91], [1.38, 3.54, 14.91], [-1.35, 3.48, 14.91], [5.47, 1.47, 15.96], [2.27, 0.99, 15.97], [3.46, 4.0, 15.96], [0.12, 1.59, 16.23], [-2.41, 5.56, 16.23], [2.3, 5.76, 16.23], [0.01, 4.32, 17.62], [2.25, 2.72, 17.27], [4.96, 3.16, 17.27], [3.99, 0.6, 17.26], [-3.72, 6.45, 28.92], [-1.85, 4.13, 28.42], [1.08, 2.8, 28.42], [0.77, 5.99, 28.42], [3.73, 2.15, 27.76], [-1.8, 6.36, 27.13], [-0.87, 1.72, 27.13], [2.68, 4.84, 27.13], [0.0, 4.31, 26.26], [1.85, 2.12, 25.68], [4.71, 0.55, 25.68], [4.63, 3.8, 25.68], [0.01, 0.0, 24.97], [1.88, 4.31, 24.21], [-0.94, 5.93, 24.21], [-0.93, 2.68, 24.21], [3.73, 2.15, 23.51], [5.57, 0.02, 22.79], [4.67, 4.82, 22.79], [0.96, 1.63, 22.79], [0.01, 4.31, 22.06], [5.66, 2.16, 21.35], [2.77, 3.83, 21.35], [2.76, 0.48, 21.35], [0.0, 0.01, 20.7], [-1.75, 4.27, 19.75], [0.92, 2.81, 19.74], [0.85, 5.85, 19.74], [3.73, 2.15, 19.48], [1.72, 0.29, 18.42], [6.36, 1.36, 18.43], [3.12, 4.83, 18.42]], "relaxed_positions_A": [[5.41, 1.18, 6.92], [2.05, 1.18, 6.92], [3.73, 4.09, 6.92], [0.0, 1.61, 7.14], [-2.33, 5.65, 7.14], [2.34, 5.65, 7.14], [0.0, 4.3, 7.84], [2.27, 2.99, 7.77], [5.18, 2.99, 7.77], [3.73, 0.47, 7.77], [0.0, 2.46, 9.01], [-1.59, 5.22, 9.01], [1.59, 5.22, 9.01], [6.05, 0.81, 9.3], [1.4, 0.81, 9.3], [3.73, 4.84, 9.3], [3.72, 2.15, 10.1], [-0.0, 5.93, 10.2], [1.41, 3.49, 10.2], [-1.41, 3.49, 10.2], [5.33, 1.22, 11.27], [2.12, 1.22, 11.27], [3.73, 4.0, 11.27], [0.0, 1.57, 11.7], [-2.37, 5.67, 11.7], [2.37, 5.67, 11.7], [-0.0, 4.3, 12.48], [2.32, 2.98, 12.55], [5.14, 2.95, 12.55], [3.71, 0.52, 12.55], [0.06, 2.45, 13.63], [-1.64, 5.17, 13.63], [1.57, 5.28, 13.63], [6.07, 0.85, 13.96], [1.42, 0.77, 13.96], [3.68, 4.84, 13.96], [3.73, 2.15, 14.82], [-0.04, 5.91, 14.93], [1.4, 3.53, 14.93], [-1.37, 3.47, 14.93], [5.45, 1.51, 15.96], [2.3, 0.98, 15.96], [3.42, 3.97, 15.96], [0.11, 1.58, 16.18], [-2.41, 5.57, 16.19], [2.31, 5.76, 16.19], [-0.0, 4.31, 17.46], [2.19, 2.65, 17.32], [4.92, 3.23, 17.32], [4.06, 0.58, 17.32], [-3.73, 6.45, 28.95], [-1.85, 4.13, 28.45], [1.08, 2.79, 28.45], [0.77, 5.99, 28.45], [3.73, 2.15, 27.78], [-1.81, 6.36, 27.15], [-0.87, 1.72, 27.16], [2.68, 4.84, 27.15], [-0.0, 4.31, 26.28], [1.85, 2.12, 25.71], [4.71, 0.55, 25.71], [4.63, 3.8, 25.71], [0.0, 0.0, 24.99], [1.88, 4.31, 24.23], [-0.94, 5.93, 24.24], [-0.94, 2.68, 24.24], [3.73, 2.15, 23.54], [5.56, -0.0, 22.77], [4.68, 4.82, 22.78], [0.94, 1.65, 22.77], [-0.0, 4.31, 22.11], [5.67, 2.15, 21.35], [2.76, 3.83, 21.35], [2.76, 0.47, 21.35], [0.0, 0.0, 20.71], [-1.74, 4.28, 19.76], [0.89, 2.81, 19.76], [0.85, 5.82, 19.76], [3.73, 2.15, 19.49], [1.71, 0.26, 18.37], [6.37, 1.35, 18.37], [3.09, 4.84, 18.37]], "largest_force_eV_per_A": 0.039}, "run_times": ["structure search with the learned potential PET-MAD and D3 (82 atoms): 342 s on 16 vCPUs (AMD EPYC).", "r²SCAN+rVV10 relaxation of a slab in our DFT code, 7 runs (32 to 82 atoms): 101 to 842 s each on 16 vCPUs (Intel Xeon).", "r²SCAN+rVV10 single point of a slab in our DFT code, 7 runs (32 to 82 atoms): 41 to 381 s each on 16 vCPUs (AMD EPYC, Intel Xeon)."]}